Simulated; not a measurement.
{"formula": "MnF4", "space_group": "P2_1/c", "property": "orbital make-up of the electronic states", "method": {"name": "r²SCAN+U+rVV10 (U = 1.7 eV on Mn), with Löwdin's projections of the states", "program": "our DFT code", "known_error": "In our tests on eleven compounds of Cr to Ni, VASP's U, which acts on other orbitals than our DFT code's, gave the d states 1 to 9 points more of the valence edge, in one made the lowest empty state another band's, and moved the d states' centre up by up to 0.4 eV and the anion's p down by up to 0.6 in the five where those were compared, while another choice of orbitals often changes a share by 10 to 60% of itself."}, "notes": ["Our DFT code projects the states on free atoms' orbitals, made orthogonal by Löwdin's method, and our own script averages over energy, so counts and shares are approximate.", "A shell's centre is the mean energy of the middle 80% of its filled states, over all its element's atoms, and its marks are the means around their 10% and 90% points. Its count includes its share of the bonds, so a formally empty shell has one too.", "What a shell has below the lowest energy that is counted, as in the 2s bands of N, O and F, is left out, so its count can be short.", "Energies are from the valence-band top, and states are counted down to −12 eV. A shell may have gaps between its marks, so its centre is a mean and needn't be a level. Weight in a distant band can pull a mark far out, and the centre too.", "The U lowers the filled states of the shell that it acts on and raises the empty ones, so these figures depend on its size.", "The shares of the highest filled and the lowest empty state are means over any states that are degenerate with them. Those within 0.3 eV can differ, since a flatter band nearby can outweigh that state.", "The rest of the states lies in shells that aren't named, such as most elements' outer s, or in no orbital, as between the atoms. Most metals' empty p shells aren't projected on, so their neighbours' counts and shares take in part of that weight.", "The remaining notes are on the crystal's structure and ground state.", "In our tests on five chlorides and bromides, the gap in r²SCAN with a U was up to 1.5 eV too narrow. We have tested no fluoride, whose gap may be several eV too narrow.", "r²SCAN+U+rVV10 can choose the wrong magnetic order, or give one to a crystal that really has none."], "caution": "The crystal's structure or ground state is in some doubt; see the notes after the results.", "values": {"filled_shells": {"Mn 3d": {"electrons_per_atom": 4.6, "centre_eV": -3.57, "lower_mark_eV": -5.5, "upper_mark_eV": -0.4}, "F 2p": {"electrons_per_atom": 5.5, "centre_eV": -2.42, "lower_mark_eV": -4.9, "upper_mark_eV": -0.5}}, "shares_within_0.3_eV_of_the_valence_band_top_percent": {"F 2p": 72, "Mn 3d": 27, "the rest": 1}, "shares_within_0.3_eV_of_the_conduction_band_bottom_percent": {"Mn 3d": 64, "F 2p": 31, "the rest": 5}, "shares_of_the_highest_filled_state_percent": {"F 2p": 70, "Mn 3d": 29, "the rest": 1}, "shares_of_the_lowest_empty_state_percent": {"Mn 3d": 66, "F 2p": 30, "the rest": 5}}, "structure": {"cell": {"a": 5.308, "b": 4.704, "c": 9.39, "beta": 93.54}, "sites": [["Mn", "4e", 0.1422, 0.0254, 0.3706], ["F", "4e", 0.0613, 0.207, 0.2003], ["F", "4e", 0.163, 0.6566, 0.0463], ["F", "4e", 0.2988, 0.1838, 0.9391], ["F", "4e", 0.402, 0.6344, 0.8087]], "relaxed_in": "r²SCAN+U+rVV10 (U = 1.7 eV on Mn)", "starting_structure": "a guess, made by putting other elements into another crystal's structure, and relaxing or resizing it with learned potentials"}, "ground_state": {"method": "r²SCAN+U+rVV10", "program": "our DFT code", "energy_above_hull_meV_per_atom": 17, "magnetic_order": "antiferromagnetic"}, "notes_on_the_results": {"notes": ["The remaining notes are on the crystal's structure and ground state.", "The crystal's relaxation moved far from the starting structure.", "The crystal lies 17 meV per atom above another structure of this formula, one from the Materials Project in space group I4_1/a."]}, "run_times": {"this_property": ["Our DFT code, r²SCAN+U+rVV10 single point with density of states (40 atoms, 54 k-points, 432-point k-mesh for the density of states, spin-polarised): 2.4 min on 16 vCPUs (AMD EPYC)."]}}